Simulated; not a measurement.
{"formula": "ZnSiO3", "space_group": "R-3", "property": "band gap under pressure", "method": {"name": "r²SCAN, from cells of slightly less and more volume with the shape and atoms relaxed, at 0 K", "program": "dft", "known_error": "In our tests of r²SCAN on nine mostly stiff crystals without moments, the gap's dE/d ln V was on average 1.0 eV from the measured one and its dE/dP 7 meV per GPa, though a soft crystal's error per GPa can be many times that."}, "notes": ["The remaining notes are on the crystal's structure and ground state.", "The gap in r²SCAN is typically 20 to 30% too narrow, by our tests."], "structure": {"cell": {"a": 4.748, "c": 13.774}, "sites": [["Zn", "6c", 0, 0, 0.132], ["Si", "6c", 0, 0, 0.3397], ["O", "18f", 0.0091, 0.3816, 0.9281]], "relaxed_in": "r²SCAN", "starting_structure": "a calculated one from the Open Quantum Materials Database"}, "values": {"gap_slope_with_pressure_meV_per_GPa": 53.0, "gap_slope_with_log_volume_eV": -11.1, "least_direct_gap_slope_with_log_volume_eV": -11.3, "hydrostatic_bulk_modulus_GPa": 210}, "measured": ["Measured: bulk modulus 216 GPa (ilmenite, static compression XRD)."], "ground_state": {"method": "r²SCAN", "program": "dft", "energy_above_hull_meV_per_atom": 115, "band_gap_eV": 4.72, "magnetic_order": "none"}, "notes_on_the_results": {"notes": ["With 2% less and more volume (steps of 0.02 in ln V), and the shape and atoms relaxed, the pressure changes by +4.45 and −3.95 GPa, which is a bulk modulus of 210 GPa. Each 1% of volume changes a by 0.26% and c by 0.48%.", "The r²SCAN gap changes by +223 meV when squeezed and by −222 meV when stretched, so dE/d ln V is −11.13 eV and dE/dP is 53.0 meV per GPa.", "The least direct gap changes by +225 meV when squeezed and by −226 meV when stretched, so its dE/d ln V is −11.28 eV and its dE/dP is 53.7 meV per GPa.", "The remaining notes are on the crystal's structure and ground state.", "Another structure of this formula, a measured one (COD 2106565) in space group C2/c, lies 88 meV per atom below the crystal."]}, "run_times": {"this_property": ["r²SCAN relaxation in a fixed cell, 5 runs (10 atoms, 448 k-points): from 5 s (1 step) to 10 s (3 steps) on 16 vCPUs (AMD EPYC), summing to 40 s.", "r²SCAN single point with band energies, 3 runs (10 atoms, 100 k-points, bands at 43 k-points): 4 to 5 s each on 4 vCPUs (AMD EPYC), summing to 14 s.", "Together these used 12 vCPU-minutes."]}}